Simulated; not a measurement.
{"formula": "Pt6AgZn10", "space_group": "P-31m", "property": "optical response and colour of a metal", "method": {"name": "r²SCAN", "program": "dft", "known_error": "In our tests on 21 metals, its reflectance near 633 nm missed the measured one by 4 percentage points in the median, but by 19 to 28 in copper, TiN and AuAl₂, and in an earlier test by 38 in VN."}, "notes": ["The spectrum is that of independent particles, without local fields or spin–orbit coupling. The free electrons' damping isn't calculated, but taken as 0.1 eV. The transitions between bands are smeared by 0.1 eV, and their lifetimes, which would smooth peaks and dips, are left out.", "A reflectance is a flat surface's at normal incidence, and the colour is that of its mirror reflection in daylight. They and ε are means over polarisations. The film is free-standing and has that mean ε, and the sunlight is AM1.5G. The sphere is far smaller than the wavelength, and a value for a range is a mean over photon energy.", "The lowest plasmon is taken as the first energy at which ε₁ rises through zero with an ε₂ under 2, or under 5 if that zero is sharp. The strongest peak of energy loss can lie far higher. Over 8 eV ε₁ often grazes zero, so the plasmon can be many eV wide, and another zero could have counted. Its energy hasn't been tested against measurement."], "structure": {"cell": {"a": 7.484, "c": 5.197}, "sites": [["Pt", "6k", 0.3648, 0, 0.2004], ["Ag", "1a", 0, 0, 0], ["Zn", "2c", "1/3", "2/3", 0], ["Zn", "2d", "1/3", "2/3", 0.5], ["Zn", "6k", 0.2923, 0, 0.6834]], "relaxed_in": "r²SCAN", "starting_structure": "a calculated one from the Alexandria database"}, "values": {"unscreened_plasma_energy_of_free_electrons_eV": 5.69, "least_unscreened_plasma_energy_over_polarisations_eV": 5.58, "polarisation_of_plasmon_and_onset": "none, as they are those of the mean ε", "lowest_plasmon_eV": 13.37, "interband_onset_eV": null, "reflectance_percent": {"450 nm": 55, "550 nm": 64, "633 nm": 76, "650 nm": 78}, "permittivity_at_633_nm": {"ε1": -14, "ε2": 9.2}, "interband_ε2": {"0.5 eV": 156, "0.75 eV": 69, "1 eV": 47, "1.25 eV": 25, "1.5 eV": 16, "2 eV": 8.7, "3 eV": 8.5, "5 eV": 6.4}, "plasmonic_quality_−ε1/ε2_at_633_nm": 1.5, "colour_CIELAB": {"L*": 85, "a*": 4, "b*": 9, "C*": 10}, "sunlight_absorbed_by_an_opaque_piece_percent": 24, "daylight_through_a_10_nm_film_percent": 37, "width_of_hyperbolic_range_eV": 0.0, "absorption_of_a_small_sphere_in_water_um2_per_um3": {"400 to 700 nm": 24, "700 to 1350 nm": 2.2}, "mean_interband_ε2_from_800_to_2500_nm": 53}, "ground_state": {"method": "r²SCAN", "program": "dft", "energy_above_hull_meV_per_atom": 81, "magnetic_order": "none"}, "notes_on_the_results": {"notes": ["The free electrons' plasma energy is 5.69 eV (5.6 across c and 5.9 along c). The mean ε₁ first rises through zero at 6.41 eV, but with an ε₂ of 4.3 that is too damped to count as a plasmon. With such a loss a zero counts only if its width is under a fifth of its energy, and this one's width is 6.16 eV. The lowest zero that is sharp, or has little loss, is the plasmon at 13.37 eV.", "The mean ε₂ of the transitions between bands is already over 1 at 0.3 eV, the lowest energy that is looked at, so no onset is given. A clear window, in which it stays under 1 just above the plasmon, is looked for only where the plasmon lies under 5 eV.", "At 633 nm, depending on the polarisation, it reflects 77% across c and 74% along c, a contrast of 3 points.", "The absorption of a small sphere of it in water has no strong, clear peak between 0.5 and 5 eV, but rises to 72 μm² per μm³ by 5 eV. The sphere's plasmon needs ε₁ near −3.5 and a small ε₂.", "From 3.66 eV to 4.69 eV, ε₁ is negative for one polarisation and positive for another, and that is the widest of several such stretches. But to count as hyperbolic it has to be larger in size than ε₂ in both, and no such range is 0.05 eV wide. Within that stretch it comes nearest at 3.92 eV, where ε is −1.7 + 6.1i across c and 0.84 + 7.1i along c."]}, "run_times": {"this_property": ["r²SCAN single point with independent-particle optics (17 atoms, 324 k-points, 233 bands, k·p interpolation between the k-points): 4.4 min on 4 vCPUs (Intel Xeon)."]}}